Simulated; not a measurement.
{"reaction": "Ba(iPr-fmd)2 → Ba(iPr-fmd) + iPr-fmd", "what": "Loss of iPr-fmd from bis(N,N'-diisopropylformamidinato)barium as a radical, in the gas", "ligands": {"iPr-fmd": "N,N'-diisopropylformamidinato"}, "about": "Each species is calculated as one uncharged molecule in vacuum, in its lowest form found, whatever its form in a real solid, liquid or vapour. Molecules are chosen to fill series, and some have never been made.", "series": ["Loss of iPr-fmd from M(iPr-fmd)2 as a radical, in the gas", "Loss of X from BaX2 as a radical, in the gas"], "method": {"program": "The DFT code, in Gaussian basis sets, with all electrons and scalar relativity (X2C).", "structures": "Shapes, conformers and spins were searched with the learned potential OrbMol-v2. The lowest few of each spin were then relaxed in PBE0-D3(BJ), which also gave the harmonic vibrations. That used x2c-TZVPPall on C and H, and the energies' basis on other atoms.", "energies": "Single points on those structures, each with a search for lower electronic states, in x2c-TZVPPall (quadruple zeta from K on) with added diffuse functions, and with no counterpoise correction. Open shells are unrestricted, and so is a singlet where that lowers it. Each species has the spin that is lowest in ωB97M-V, which is the main method. ωB97M(2) is a double hybrid.", "thermal_terms": "An ideal gas at 1 bar, of rigid rotors with PBE0-D3(BJ)'s unscaled harmonic vibrations. The entropy of modes under about 100 cm⁻¹ is damped by Grimme's formula. Only one conformer counts, so entropies and free energies of floppy molecules are rough. All the methods share these terms, and the spin–orbit shift.", "charges_and_bond_orders": "Intrinsic charges and spin populations come from the DFT code's own form of intrinsic atomic orbitals, and bond orders are Wiberg–Mayer indices in similar orbitals.", "spin_orbit_coupling": "Its shift is that of self-consistent two-component PBE0, in a triple-zeta basis with spin–orbit core potentials on heavy atoms. A light degenerate radical has its first-order lowering instead, and a free F, Cl or Br atom has its hydride's shift plus that lowering (an atom's from the DFT code's built-in PBE atom)."}, "check_against_measurements": "This reaction counts as unchecked, as the check had too few cases like it. On 36 measured main-group bond enthalpies (nearly all to H, halogens or alkyls, and none of them to Ga or In), ωB97M-V is off by a mean of 10 kJ/mol (3.1%), and passes the marks that were set beforehand.", "check_of_the_search": "Of 139 random reactions that were searched again, with 2.5 times the effort and other random starts, 0 of 263 species and 2 of 32 saddles came out over 4 kJ/mol lower. The largest fall in a barrier was 41 kJ/mol (13%). The reaction enthalpies moved by a mean of 0.1 kJ/mol (0.04%). That leaves out 1 whose repeat hadn't ended.", "products_less_reactants": {"enthalpy_at_298_K_kJ_per_mol": {"ωB97M-V": 414.3, "PBE0-D3(BJ)": 392.0, "r²SCAN-D4": 383.2, "ωB97M(2)": 403.4}, "agreement": "The 4 values agree on its sign. They span 31 kJ/mol, or 8% of ωB97M-V's.", "its_parts_kJ_per_mol": {"ωB97M-V electronic energy": 419.5, "spin–orbit shift": 0.2, "PBE0-D3(BJ) zero-point energy": -3.7, "heating to 298 K": -1.6}, "PBE0-D3(BJ)_entropy_at_298_K_J_per_mol_K": 210, "ωB97M-V_Gibbs_energy_at_1_bar_kJ_per_mol": {"298 K": 352, "500 K": 306, "700 K": 260}, "D3(BJ)_dispersion's_part_of_PBE0's_value_kJ_per_mol": 24.1}, "the_broken_bond_in_PBE0-D3(BJ)": {"ligand": "iPr-fmd", "binds": "by 2 of its 2 possible donor atoms", "distances_Å": {"Ba–N": [2.59, 2.674]}, "sum_of_those_bonds'_orders": 0.34, "ligand's_intrinsic_charge_e": -0.9, "ligand's_Bader_charge_e": -0.8, "electronic_energy_to_part_the_unrelaxed_fragments_kJ_per_mol": 408, "their_relaxation_afterwards_kJ_per_mol": {"the rest": -4, "the ligand": -9}}, "ceilings_on_the_rate": {"method": "A rough ceiling, as no path was searched: the equilibrium constant, times the rate at which the two products would rejoin if every collision of hard spheres 5 Å across did so, and at most kT/h. A barrier to rejoining, a change of spin or the need to line up makes the real rate lower, perhaps by powers of ten. It's the forward rate alone, in the high-pressure limit, so a small molecule at a reactor's pressure can be far slower, and a surface far faster. The rates aren't checked against measurements, and an error of 10 kJ/mol changes one 8-fold at 300 °C. The methods share their entropies, whose error can be tenfold too, and isn't in the spread.", "200 °C": {"log10_of_the_rate_per_s": {"ωB97M-V": -24.8, "PBE0-D3(BJ)": -22.3, "r²SCAN-D4": -21.4, "ωB97M(2)": -23.6}, "spread_across_methods_in_powers_of_ten": 3.4, "in_ωB97M-V": {"set_by": "the products' parting", "ΔH_kJ_per_mol": 412, "log10_of_the_prefactor_of_exp(−ΔH/RT)_per_s": 20.7}}, "300 °C": {"log10_of_the_rate_per_s": {"ωB97M-V": -16.8, "PBE0-D3(BJ)": -14.7, "r²SCAN-D4": -13.9, "ωB97M(2)": -15.8}, "spread_across_methods_in_powers_of_ten": 2.8, "in_ωB97M-V": {"set_by": "the products' parting", "ΔH_kJ_per_mol": 410, "log10_of_the_prefactor_of_exp(−ΔH/RT)_per_s": 20.7}}, "400 °C": {"log10_of_the_rate_per_s": {"ωB97M-V": -11.1, "PBE0-D3(BJ)": -9.4, "r²SCAN-D4": -8.7, "ωB97M(2)": -10.2}, "spread_across_methods_in_powers_of_ten": 2.4, "in_ωB97M-V": {"set_by": "the products' parting", "ΔH_kJ_per_mol": 409, "log10_of_the_prefactor_of_exp(−ΔH/RT)_per_s": 20.6}}}, "species": [{"species": "Ba(iPr-fmd)2", "name": "bis(N,N'-diisopropylformamidinato)barium", "formula": "C14H30BaN4", "spin": "singlet", "starts_relaxed": {"by the learned potential": 52, "by DFT, until clearly higher": 3}, "in_PBE0-D3(BJ)": {"bonds_to_the_centre": [{"ligand": "iPr-fmd", "count": 2, "binds": "by 2 of its 2 possible donor atoms", "distances_Å": {"Ba–N": [2.59, 2.674]}, "sum_of_those_bonds'_orders": 0.34, "ligand's_intrinsic_charge_e": -0.9}], "angles_degrees": {"N–Ba–N": [52, 106, 107, 148]}, "centre's_charge_e": {"intrinsic": 1.81, "Bader": 1.6}, "dipole_moment_D": 2.76, "highest_filled_level_eV": -5.34, "orbital_gap_eV": 4.55, "zero_point_energy_kJ_per_mol": 1127.3, "entropy_at_298_K_J_per_mol_K": 716, "strongest_harmonic_infrared_bands_[cm⁻¹,km/mol]": [[1377, 397], [1625, 1366], [2954, 276], [3036, 217], [3125, 244]], "atoms_Å": "Ba 0.000 0.000 0.000; C 2.197 3.654 -0.905; C 1.744 3.545 0.545; C 2.943 3.380 1.471; N 0.826 2.445 0.702; C -0.359 2.702 1.207; N -1.267 1.768 1.405; C -2.581 2.181 1.834; C -3.552 2.204 0.658; C -3.085 1.254 2.930; H 2.899 4.480 -1.044; H 1.344 3.810 -1.567; H 2.700 2.733 -1.213; H 1.241 4.489 0.813; H 3.646 4.209 1.366; H 2.620 3.327 2.512; H 3.473 2.453 1.236; H -0.613 3.749 1.463; H -2.529 3.202 2.247; H -3.608 1.213 0.199; H -3.214 2.907 -0.106; H -4.558 2.492 0.974; H -4.073 1.556 3.283; H -2.398 1.250 3.777; H -3.162 0.231 2.550; C -3.707 -2.284 0.192; C -2.933 -2.466 -1.106; C -2.386 -3.884 -1.211; N -1.863 -1.503 -1.192; C -1.834 -0.711 -2.240; N -0.893 0.193 -2.423; C -1.033 1.101 -3.536; C 0.305 1.271 -4.239; C -1.573 2.449 -3.071; H -4.132 -1.281 0.254; H -4.520 -3.009 0.278; H -3.042 -2.422 1.050; H -3.636 -2.315 -1.942; H -1.853 -4.022 -2.153; H -1.683 -4.077 -0.396; H -3.186 -4.626 -1.153; H -2.640 -0.795 -2.995; H -1.750 0.684 -4.262; H 0.683 0.308 -4.586; H 0.221 1.941 -5.097; H 1.040 1.696 -3.550; H -0.903 2.884 -2.323; H -1.661 3.155 -3.901; H -2.555 2.332 -2.611"}}, {"species": "Ba(iPr-fmd)", "name": "(N,N'-diisopropylformamidinato)barium", "formula": "C7H15BaN2", "spin": "doublet", "⟨S²⟩_in_ωB97M-V": 0.75, "starts_relaxed": {"by the learned potential": 32, "by DFT, until clearly higher": 1}, "in_PBE0-D3(BJ)": {"bonds_to_the_centre": [{"ligand": "iPr-fmd", "count": 1, "binds": "by 2 of its 2 possible donor atoms", "distances_Å": {"Ba–N": [2.565, 2.566]}, "sum_of_those_bonds'_orders": 0.37, "ligand's_intrinsic_charge_e": -0.95}], "angles_degrees": {"N–Ba–N": [53]}, "centre's_charge_e": {"intrinsic": 0.95, "Bader": 0.81}, "centre's_intrinsic_spin_population": 0.94, "dipole_moment_D": 0.81, "highest_filled_level_eV": -2.97, "orbital_gap_eV": 1.72, "zero_point_energy_kJ_per_mol": 563.6, "entropy_at_298_K_J_per_mol_K": 485, "strongest_harmonic_infrared_bands_[cm⁻¹,km/mol]": [[1230, 146], [1381, 123], [1613, 354], [2962, 156], [3113, 196]], "atoms_Å": "Ba 0.000 0.000 0.000; C 1.253 3.876 -1.669; C -0.147 3.348 -1.950; C -0.255 2.836 -3.380; N -0.492 2.305 -1.014; C -1.505 2.506 -0.199; N -1.875 1.609 0.690; C -3.002 1.910 1.540; C -2.586 1.882 3.004; C -4.141 0.932 1.283; H 1.988 3.072 -1.771; H 1.322 4.267 -0.652; H 1.524 4.672 -2.366; H -0.855 4.185 -1.835; H -0.005 3.618 -4.100; H 0.435 2.002 -3.535; H -1.265 2.481 -3.589; H -2.063 3.459 -0.262; H -3.367 2.924 1.310; H -1.787 2.601 3.194; H -2.216 0.889 3.273; H -3.428 2.117 3.660; H -4.456 0.971 0.239; H -5.004 1.154 1.915; H -3.818 -0.090 1.499"}}, {"species": "iPr-fmd", "name": "the neutral radical of the N,N'-diisopropylformamidinato ligand", "formula": "C7H15N2", "smiles": "CC(C)[N]C=NC(C)C", "spin": "doublet", "⟨S²⟩_in_ωB97M-V": 0.785}], "run_times": ["search over shapes, conformers and spins, with the learned potential OrbMol-v2, 3 runs (24 to 49 atoms): 85 to 935 s each on 4 vCPUs (AMD EPYC, Intel Xeon).", "PBE0-D3(BJ) relaxations and vibrations, in the DFT code (49 atoms): 1,399 s on 32 vCPUs (AMD EPYC).", "single points in four functionals, with PBE0's charges and bond orders, in the DFT code (49 atoms): 367 s on 32 vCPUs (Intel Xeon).", "PBE0-D3(BJ) relaxations and vibrations, in the DFT code (25 atoms): 438 s on 16 vCPUs (AMD EPYC).", "single points in four functionals, with PBE0's charges and bond orders, in the DFT code (25 atoms): 526 s on 16 vCPUs (AMD EPYC).", "PBE0-D3(BJ) relaxations and vibrations, in the DFT code (24 atoms): 159 s on 8 vCPUs (AMD EPYC).", "single points in four functionals, with PBE0's charges and bond orders, in the DFT code (24 atoms): 88 s on 8 vCPUs (AMD EPYC).", "PBE0 single points without and with spin–orbit coupling, in the DFT code (49 atoms): 60 s on 16 vCPUs (AMD EPYC).", "PBE0 single points without and with spin–orbit coupling, in the DFT code, 2 runs (24 to 25 atoms): 175 to 371 s each on 8 vCPUs (AMD EPYC, Intel Xeon).", "PBE0-D3(BJ) single points of the two unrelaxed fragments, in the DFT code (25 atoms): 32 s on 16 vCPUs (AMD EPYC)."]}